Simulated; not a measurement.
{"formula": "TlHgPF6", "space_group": "Cm", "property": "refractive index and optical absorption", "method": {"name": "r²SCAN+rVV10 by independent particles, moved to HSE06's gap, without excitons, local fields, phonons or spin–orbit coupling", "program": "dft", "known_error": "In our tests on 54 crystals with direct gaps over 1.2 eV, it missed the refractive index measured below the gap by 3% on average, while Abbe numbers were about a quarter too high, and absorption near the edge was often only half the measured."}, "notes": ["The onsets share the error of HSE06's gap. In our tests on ten halides of Tl or Pb, HSE06 without spin–orbit coupling missed the measured gap by 0.3 eV on average, either way.", "In our tests on five halides of Tl or Pb, HSE06's gap with the coupling was 0.4 to 1.0 eV narrower than the measured one.", "Coordinates of k are in the reciprocal axes of the conventional cell.", "The remaining notes are on the crystal's structure and ground state.", "Without spin–orbit coupling, the gap in r²SCAN+rVV10 of a halide of Tl or Pb is typically about 10% too narrow.", "With spin–orbit coupling a gap in r²SCAN+rVV10 is usually too narrow, so it needn't be nearer the real one than the gap without."], "caution": "Some of these results are doubtful; see the notes after them.", "values": {"refractive_index_at_long_wavelengths": 1.87, "electronic_permittivity": 3.49, "refractive_index_at_589_nm": 1.95, "refractive_index_at_589_nm_by_polarisation": {"along c": 1.75, "along b": 2.0, "along a": 2.1}, "birefringence_at_long_wavelengths": 0.26, "birefringence_at_589_nm": 0.35, "abbe_number": 13, "onset_of_direct_absorption_at_1_per_μm_eV": 3.95, "onset_above_band_gap_eV": 1.09, "onset_of_direct_absorption_at_10_per_μm_eV": 4.01, "direct_absorption_at_589_nm_per_μm": 0, "efficiency_of_an_ideal_solar_cell_0.5_μm_thick_by_direct_absorption_percent": 0.0}, "structure": {"cell": {"a": 9.701, "b": 5.384, "c": 5.553, "beta": 91.54}, "sites": [["Tl", "2a", 0, 0, 0], ["Hg", "2a", 0.3273, 0, 0.1698], ["P", "2a", 0.6685, 0, 0.5912], ["F", "2a", 0.608, 0, 0.8621], ["F", "2a", 0.7268, 0, 0.3221], ["F", "4b", 0.0586, 0.2859, 0.5149], ["F", "4b", 0.2784, 0.2884, 0.6717]], "relaxed_in": "r²SCAN+rVV10", "starting_structure": "a calculated one from the Alexandria database"}, "ground_state": {"method": "r²SCAN+rVV10", "program": "dft", "energy_above_hull_meV_per_atom": 63, "magnetic_order": "none"}, "notes_on_the_results": {"notes": ["Every transition is moved up by 0.33 eV, which makes the least direct gap 3.95 eV, as in HSE06. The band gap in HSE06 is 2.86 eV, and without phonons nothing is absorbed between the two.", "The transition across r²SCAN+rVV10's least direct gap, at a point near k = (0.21, 0.04, −0.48), is allowed: its Kane energy 2|p|²/m is 2.47 eV, as a mean over polarisations.", "The polarisations' onsets lie close together: their spread, from where one reaches 1 per μm to where all do, is 0.04 eV.", "Up to 11 eV, the mean ε₂, smoothed by 0.1 eV, has peaks of 8.7 at 4.6 eV, 3.3 at 7.6 eV, 2.3 at 8.9 eV and 1.1 at 10.2 eV.", "Sunlight (AM1.5G) offers 2.7 mA/cm² above the band gap of 2.86 eV, of which a film 500 nm thick on a mirror, with no reflection at its front, absorbs 0.0 by direct transitions. With only the radiative loss of a perfect absorber with that gap, a film's efficiency would be 0.0%. With so indirect a gap a real film also absorbs with a phonon's help, as silicon does, and could be far more efficient.", "Spin–orbit coupling, which is left out, narrows the least direct gap by 0.56 eV, and may move the onsets by as much. A solar cell's efficiency could be far from this one.", "The remaining notes are on the crystal's structure and ground state.", "The crystal's relaxation began in space group P1 with 9 atoms in the primitive cell, and ended within 0.03 Å of the higher symmetry of space group Cm.", "The crystal's strongest bonds, judged by their lengths, formed layers before its relaxation, and now form a three-dimensional network."]}, "run_times": {"this_property": ["HSE06 single point with band energies (9 atoms, 64 k-points, bands at 3 k-points): 23 s on 16 vCPUs (Intel Xeon).", "r²SCAN+rVV10 single point with independent-particle optics (9 atoms, 120 k-points, 60-point k-mesh for the optics, 71 bands, k·p interpolation between the k-points): 78 s on 4 vCPUs (Intel Xeon).", "r²SCAN+rVV10 single point with independent-particle optics (9 atoms, 120 k-points, 1 k-point for the optics, 18 empty bands): 55 s on 4 vCPUs (Intel Xeon).", "Together these used 15 vCPU-minutes."]}}